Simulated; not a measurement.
{"formula": "Y3Cu3Sb4", "space_group": "I-43d", "property": "point defect", "of": {"defect": "V on Cu's site"}, "method": {"name": "HSE06 supercell at one k-point, with the atoms held where r²SCAN left them after a search in PBEsol, and corrected for its size", "program": "VASP 6.6.1, with our DFT code for the band gap and the permittivities, and pydefect 0.10.1 for the correction", "known_error": "Twelve levels of V to Ni in five semiconductors, none an oxide or halide, lay 0.2 eV too near the valence band on average and up to 0.75."}, "notes": ["Charges from +4 to −2 were calculated, in a supercell of 60 atoms whose images lie 9.6 Å apart. There, at one mean-value k-point, away from Γ, VASP relaxed 40 defect structures with PBEsol, and then, with r²SCAN, the best at each charge that the defect held. A relaxation stops, often at its first step in the second functional, once it is predicted to gain under 4 meV more in the first or 8 meV in the second, and that gain is counted. One that runs out of steps may have up to 50 meV left. The size correction (after Kumagai and Oba) uses a static permittivity of 28, from our DFT code's perturbation theory with r²SCAN. That functional gives this crystal a direct gap of only 0.48 eV, so the permittivity is a rough one, from a coarse k-mesh that avoids the points of high symmetry.", "Where V has a partly filled d or f shell, its levels are less sure, since its structures and spins come from semilocal functionals, and a hybrid too can misplace such a shell.", "Only the nearest neighbours are listed, so longer bonds may be left out."], "caution": "Some of these results are doubtful; see the notes after them.", "values": {"host_band_gap_eV": 0.63}, "structure": {"cell": {"a": 9.569}, "sites": [["Y", "12a", 0.375, 0, 0.25], ["Cu", "12b", 0.875, 0, 0.25], ["Sb", "16c", 0.0782, 0.0782, 0.0782]], "relaxed_in": "r²SCAN", "starting_structure": "a calculated one from the Materials Project"}, "ground_state": {"method": "r²SCAN", "program": "our DFT code", "energy_above_hull_meV_per_atom": 8, "magnetic_order": "none"}, "notes_on_the_results": {"notes": ["VASP then ran HSE06 on four of the defect's structures and on the perfect cell, with the atoms held. Those are the states that were stable in r²SCAN or might become so, with any other spin that lay lowest in PBEsol but that neither of the two could hold, and the hybrid hasn't tested any other charge. The valence-band top is the perfect cell's highest level, moved by r²SCAN's step from its k-point to the true top, and the gap of 0.6 eV is HSE06's by our DFT code. These values leave out spin–orbit coupling, which narrows the ground state's gap by 0.09 eV.", "A carrier that is widely spread in r²SCAN isn't shown to be localised in the hybrid. In so small a cell its exchange with itself and the size correction then make its level too deep, so that isn't settled. In our tests such acceptors came out 0.15 to 0.35 eV deeper than measured.", "A charge of +2 isn't counted, since its last carriers are probably the band's own, which only so small a cell holds near the defect.", "As the Fermi level rises through the gap, the defect's charge seems to go from +2 to 0, then −1. (+2/0) isn't settled: at a charge of +1, a further electron may well be held like the one before it, but this method can't show by how much. Whatever that state's energy, the charges +2 and 0 cross 0.02 eV above the valence-band top and 0.61 eV below the conduction-band bottom. The charge of 0 may not be stable at all, since the state at a charge of +1 may lie lower. (0/−1) isn't settled, and came out 0.41 eV above the valence-band top and 0.21 eV below the conduction-band bottom.", "Counting from the valence-band top, the study from r²SCAN's energies, in the same gap, has (0/−1) at 0.19 eV.", "At a charge of +2, with two unpaired electrons and 70% of the atoms' spin on one V, it has 4 Sb at 2.67 to 2.71 Å and 4 Y at 3.03 to 3.09 Å, where Cu had 4 Sb at 2.65 Å and 4 Y at 2.93 Å. At a charge of 0, with four unpaired electrons and 77% of the atoms' spin on one V, it has 4 Sb at 2.66 to 2.75 Å and 4 Y at 2.98 to 3.02 Å, where Cu had 4 Sb at 2.65 Å and 4 Y at 2.93 Å. At a charge of −1, with five unpaired electrons and 71% of the atoms' spin on one V, it has 4 Sb at 2.74 Å and 4 Y at 2.97 Å, where Cu had 4 Sb at 2.65 Å and 4 Y at 2.93 Å.", "In HSE06 some of the charge is in a band at a charge of +3, so that state is left out.", "At a charge of +2 a carrier has a wide orbital, which in so small a cell gains up to 0.10 eV too much by exchange with itself, so it may be bound that much less.", "The remaining notes are on the crystal's structure and ground state.", "In r²SCAN, a gap as narrow as this crystal's is often half the real one, or less."]}, "run_times": {"this_property": ["Our DFT code, r²SCAN single point (20 atoms, 3×3×3 k-mesh): 8 s on 4 vCPUs (Intel Xeon 6975P-C).", "Our DFT code, HSE06 single point with band energies (20 atoms, 32 k-points, bands at 1 k-point): 2.5 min on 16 vCPUs (AMD EPYC).", "Our DFT code, r²SCAN single point with band energies (20 atoms, 4×4×4 k-mesh, bands at 4 k-points): 22 s on 4 vCPUs (AMD EPYC).", "Our DFT code, r²SCAN DFPT permittivity and Born charges with their ground state (20 atoms, 3×3×3 k-mesh): 4.9 min on 16 vCPUs (AMD EPYC).", "Our DFT code, r²SCAN DFPT Γ-point phonons with their ground state (20 atoms, 3×3×3 k-mesh): 21 min on 16 vCPUs (AMD EPYC).", "pydefect, finite-size charge corrections, 42 runs: 2 to 4 s each on 4 vCPUs, summing to 1.7 min.", "Its runs, timed or not, include those on the perfect crystal, and the semilocal search for the defect's structures."]}}